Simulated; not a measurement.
{"material": "amorphous Si₄₄B₃₇P₁₉ oxide", "family": "silicate glasses and oxynitrides", "design": {"base": "Si", "second": "P", "second_percent": 19, "third": "B", "third_percent": 37, "fourth": null, "fourth_percent": 0, "nitrogen": 0}, "nominal_atomic_percent": {"B": 12.71, "O": 65.64, "P": 6.53, "Si": 15.12}, "method": "One cell of this glass, which learned potentials quenched from the melt and DFT then relaxed. One cell's values scatter about the glass's. Springs kept the hot anions from pairing. So fast a quench leaves more disorder than a real glass has, and the composition may really crystallise or unmix. VASP then calculated the cells in r²SCAN+rVV10 at one k-point, without spin. A learned potential proposes how the ions follow a strain or a field, and directions in which it slides are pinned. That can leave one cell's modulus a fifth too high. The moduli are Voigt's averages, an upper bound. Neighbours are counted within 1.32 times the cation's usual distance to its three nearest anions, and their means are over the cations. The mean bond length averages each kind of bond's median. The formation energy is from the elements' crystals and molecules, with no correction. The electrons' responses are plain r²SCAN's. The spectrum is of independent electrons on a finer mesh, with the empty bands raised by HSE06's shift. Tauc's line is fitted where α is 30,000 to 200,000 per cm, and no gap is given where it ends well below the cells' lowest transitions. The index is at 633 nm, from ε∞ in a finite field, with that spectrum's dispersion.", "check_against_measurements": {"summary": "Against measurements on dense films and bulk glasses of oxides and oxynitrides, this method's mean error, and its root-mean-square error in a change, were: density 1% low and 5% (45 cases); Young's modulus 18% low and 21% (29 cases); index 1% high and 3% (34 cases); dielectric constant κ 3% low and 37% (76 cases); Tauc gap 13% low and 23% (31 cases, and 1 with no value). Over amorphous materials of all sorts, they were 1% high and 2% for 50 bond lengths, and 1% high and 13% for 53 coordination numbers. No formation energy or thermal conductivity was compared.", "properties": {"density": {"bar": "met", "least_change_taken_as_resolved": "12%"}, "Young's modulus": {"bar": "missed, with an error in a change of 21% (23% among films), against a bar of 11% and 64% for predicting no change", "least_change_taken_as_resolved": "26%"}, "refractive index": {"bar": "missed, with an error in a change of 4.1% among films, against a bar of 3.5% and 19% for predicting no change", "least_change_taken_as_resolved": "7%"}, "dielectric constant κ": {"bar": "missed, with an error in a change of 37% (45% among films), against a bar of 15% and 90% for predicting no change", "least_change_taken_as_resolved": "57%"}, "Tauc gap": {"bar": "missed, with an error in a change of 23%, against a bar of 9% and 39% for predicting no change", "least_change_taken_as_resolved": "26%"}, "mean bond length": {"bar": "missed, with an error in a change of 2.7% among films, against a bar of 2% and 22% for predicting no change", "least_change_taken_as_resolved": "4%"}, "mean coordination number": {"bar": "missed, with an error in a change of 13% (15% among films), against a bar of 10% and 69% for predicting no change", "least_change_taken_as_resolved": "17%"}}}, "atoms_in_the_cell": {"B": 12, "O": 63, "P": 6, "Si": 15}, "density_g_per_cm3": 2.09, "mean_coordination": 3.697, "mean_bond_length_angstrom": 1.532, "formation_energy_ev_per_atom": -2.666, "failures": ["It gave no elastic constants. They came out unstable, which this method's noise can cause."], "structure_from_the_learned_potential": {"cubic_cell_side_angstrom": 11.159, "positions_angstrom": {"B": [[10.908, 8.825, 3.923], [1.117, 10.743, 8.956], [9.97, 6.406, 10.551], [10.932, 6.603, 5.285], [2.47, 9.439, 7.316], [9.234, 0.913, 7.142], [2.584, 3.147, 6.543], [1.741, 1.478, 3.412], [7.886, 3.399, 10.582], [10.476, 1.702, 3.486], [1.445, 5.432, 7.028], [4.891, 0.436, 8.915]], "O": [[9.161, 2.938, 10.5], [8.212, 8.842, 1.084], [2.053, 10.532, 10.198], [4.525, 10.271, 9.273], [3.984, 10.903, 0.528], [5.965, 0.826, 8.285], [4.613, 2.871, 3.503], [2.854, 1.021, 4.057], [6.826, 6.799, 1.274], [1.679, 5.889, 8.355], [3.431, 8.996, 2.148], [9.647, 6.687, 0.683], [10.1, 8.195, 2.848], [6.93, 2.78, 9.801], [5.166, 5.201, 4.584], [3.084, 7.894, 4.446], [2.593, 5.46, 0.484], [5.731, 8.928, 0.762], [6.899, 2.87, 7.09], [8.043, 4.208, 5.356], [5.656, 4.663, 2.017], [10.345, 5.222, 10.133], [0.583, 0.853, 9.071], [3.722, 7.181, 9.34], [7.57, 4.407, 0.288], [8.57, 1.232, 8.311], [7.311, 6.642, 4.881], [0.018, 3.311, 8.715], [10.115, 7.493, 9.629], [0.051, 9.696, 9.125], [1.893, 10.551, 7.788], [0.115, 7.843, 4.954], [1.747, 6.986, 2.363], [10.145, 9.889, 4.511], [10.434, 2.665, 2.505], [6.406, 5.273, 6.917], [8.647, 0.077, 6.264], [9.914, 5.907, 4.664], [1.754, 2.222, 7.077], [1.029, 9.306, 3.336], [5.352, 0.792, 4.927], [8.13, 5.129, 2.84], [3.736, 2.696, 5.945], [1.38, 7.748, 10.087], [2.311, 4.483, 6.557], [8.656, 4.523, 7.86], [10.845, 8.95, 0.354], [0.897, 4.708, 2.239], [0.461, 5.942, 6.293], [0.522, 1.25, 3.979], [7.542, 10.528, 4.093], [0.453, 3.156, 0.151], [3.211, 5.084, 2.951], [9.321, 1.201, 3.951], [5.433, 10.804, 2.576], [7.186, 7.854, 10.12], [1.839, 2.206, 2.239], [2.008, 8.178, 7.692], [4.966, 7.293, 6.169], [3.902, 1.196, 9.614], [3.508, 9.546, 6.46], [5.333, 9.306, 4.646], [10.444, 1.473, 6.872]], "P": [[6.997, 8.076, 0.384], [0.02, 8.519, 10.063], [2.173, 5.566, 1.875], [3.484, 10.962, 10.26], [7.607, 4.261, 6.875], [2.355, 7.194, 8.865]], "Si": [[7.142, 1.951, 8.422], [8.403, 5.523, 4.387], [4.196, 8.506, 5.436], [2.278, 8.348, 3.113], [4.673, 4.449, 3.258], [4.138, 1.829, 4.637], [7.097, 5.22, 1.589], [0.613, 3.171, 1.744], [10.577, 3.634, 10.167], [8.992, 10.942, 4.692], [0.414, 1.967, 7.928], [9.702, 8.187, 1.348], [5.958, 10.684, 4.11], [5.936, 6.149, 5.62], [4.666, 9.823, 1.588]]}}, "structure_relaxed_by_dft": {"cubic_cell_side_angstrom": 11.15, "positions_angstrom": {"B": [[10.911, 8.813, 3.937], [1.096, 10.744, 8.954], [9.97, 6.398, 10.56], [10.943, 6.576, 5.271], [2.45, 9.438, 7.298], [9.209, 0.908, 7.132], [2.609, 3.132, 6.562], [1.753, 1.474, 3.415], [7.873, 3.395, 10.576], [10.472, 1.692, 3.48], [1.463, 5.414, 7.032], [4.859, 0.448, 8.891]], "O": [[9.153, 2.946, 10.487], [8.204, 8.838, 1.079], [2.035, 10.535, 10.206], [4.482, 10.266, 9.236], [3.997, 10.886, 0.501], [5.929, 0.843, 8.262], [4.623, 2.875, 3.524], [2.868, 1.023, 4.063], [6.832, 6.799, 1.269], [1.639, 5.904, 8.358], [3.431, 9.0, 2.141], [9.648, 6.684, 0.701], [10.085, 8.196, 2.862], [6.916, 2.775, 9.79], [5.147, 5.214, 4.6], [3.095, 7.865, 4.425], [2.638, 5.441, 0.492], [5.733, 8.918, 0.775], [6.889, 2.878, 7.075], [8.033, 4.213, 5.353], [5.639, 4.684, 2.03], [10.357, 5.219, 10.143], [0.563, 0.861, 9.062], [3.701, 7.181, 9.318], [7.552, 4.402, 0.29], [8.544, 1.229, 8.302], [7.302, 6.645, 4.872], [0.015, 3.316, 8.695], [10.101, 7.494, 9.64], [0.032, 9.693, 9.13], [1.888, 10.546, 7.796], [0.143, 7.818, 4.949], [1.762, 6.976, 2.338], [10.152, 9.871, 4.542], [10.438, 2.668, 2.508], [6.418, 5.282, 6.92], [8.62, 0.076, 6.251], [9.903, 5.904, 4.659], [1.743, 2.217, 7.055], [1.035, 9.294, 3.326], [5.372, 0.782, 4.931], [8.119, 5.121, 2.836], [3.761, 2.671, 5.968], [1.373, 7.756, 10.077], [2.364, 4.472, 6.617], [8.658, 4.502, 7.849], [10.839, 8.947, 0.366], [0.902, 4.71, 2.213], [0.495, 5.878, 6.242], [0.529, 1.232, 3.969], [7.546, 10.492, 4.07], [0.459, 3.136, 0.14], [3.193, 5.069, 2.968], [9.314, 1.183, 3.937], [5.428, 10.817, 2.566], [7.171, 7.856, 10.111], [1.851, 2.212, 2.244], [1.995, 8.174, 7.68], [4.967, 7.307, 6.184], [3.871, 1.205, 9.609], [3.476, 9.542, 6.426], [5.319, 9.296, 4.618], [10.421, 1.471, 6.861]], "P": [[6.992, 8.073, 0.382], [0.01, 8.52, 10.064], [2.187, 5.556, 1.87], [3.464, 10.96, 10.242], [7.604, 4.26, 6.869], [2.334, 7.197, 8.855]], "Si": [[7.118, 1.952, 8.409], [8.395, 5.524, 4.378], [4.19, 8.499, 5.422], [2.284, 8.335, 3.099], [4.664, 4.454, 3.274], [4.158, 1.818, 4.651], [7.082, 5.218, 1.585], [0.623, 3.166, 1.732], [10.572, 3.63, 10.15], [8.986, 10.918, 4.687], [0.404, 1.969, 7.907], [9.694, 8.188, 1.361], [5.964, 10.67, 4.096], [5.933, 6.161, 5.629], [4.667, 9.826, 1.579]]}}, "run_times": ["melt and quench on the learned potential PET-MAD-S 1.6 (with VASP's single points, to correct its pressure), 6 runs (96 to 102 atoms): 6,543 to 8,197 s each on 4 vCPUs (AMD EPYC).", "r²SCAN+rVV10 relaxation in VASP, 6 runs (96 to 102 atoms): 284 to 1,042 s each on 16 vCPUs (AMD EPYC).", "r²SCAN response to a field in VASP, 4 runs (96 to 102 atoms): 944 to 1,273 s each on 16 vCPUs (AMD EPYC, Intel Xeon).", "r²SCAN response to a field in VASP (again, by damped steps, as the Born charges had missed their sum rule), 3 runs (96 to 102 atoms): 1,661 to 2,185 s each on 16 vCPUs (AMD EPYC).", "r²SCAN+rVV10 force constants in VASP, 4 runs (96 to 102 atoms): 457 to 783 s each on 16 vCPUs (AMD EPYC, Intel Xeon).", "r²SCAN+rVV10 elastic constants in VASP, 5 runs (96 to 102 atoms): 781 to 1,313 s each on 16 vCPUs (AMD EPYC, Intel Xeon).", "HSE06 levels in VASP, 4 runs (96 to 102 atoms): 117 to 226 s each on 16 vCPUs (AMD EPYC, Intel Xeon).", "r²SCAN optical spectrum in VASP, 4 runs (96 to 102 atoms): 350 to 561 s each on 16 vCPUs (AMD EPYC, Intel Xeon).", "r²SCAN+rVV10 elastic constants in VASP, with no result: 808 s on 16 vCPUs (Intel Xeon)."]}